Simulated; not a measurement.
{"material": "amorphous Al₀.₈Zr₀.₂O₁.₃₇N₀.₁₅ on GaN", "family": "amorphous insulators on GaN and silicon carbide", "design": {"channel": "GaN", "host": "Al", "guest": "Zr", "share": 0.2, "nitrogen": 0.1}, "what": "one periodic stack of amorphous Al₀.₈Zr₀.₂O₁.₃₇N₀.₁₅ and GaN(0001), with two interfaces", "formula": "Al40Ga120Zr10H18N128O77", "method": "Quenched from the melt with the learned potential PET-MAD, and partly relaxed in r²SCAN with the channel's inner planes held. The barriers use this stack's line-up, HSE06 edges for the channel, and dielectric-dependent PBE0 edges for the vibrating glass. The channel is two mirrored halves, whose backs are capped with hydrogen and face each other across a gap.", "check_against_measurements": {"summary": "Barriers for holes were compared with 18 photoemission values from three groups, mostly of simple oxides on GaN. A change of insulator within one group's values was 0.63 eV off, against 1.03 eV for predicting no change, but among the metal oxides alone it was hardly better than predicting no change. Barriers for electrons failed the same check (1.6 eV off, no better than no change), and oxynitrides, the interface's own dipole and the other properties are unchecked.", "properties": {"barrier for holes": {"bar": "missed, with an error in a change of 0.63 eV, where 0.5 was allowed and predicting no change gives 1.03", "least_change_taken_as_resolved": "0.65 eV"}}, "failed": {"barrier for electrons": "an error in a change of 1.63 eV, against a bar of 0.50 and 1.60 for predicting no change"}}, "caveats": ["The hybrid's gaps of these glasses can miss those of real films by about 2 eV either way. Silica's is 9.9 eV against a measured 8.9 (Afanas'ev and Stesmans, 2000), and MgO's barriers on GaN are 2.3 eV for holes and 0.1 for electrons, against a measured 1.2 and 2.8 (Supardan and colleagues, 2019)."], "caution": "Some of these results are doubtful; see the notes after them.", "against_photoemission": "This very pair wasn't compared. In the check's Al₂O₃ on GaN, the insulator's conduction edge over the channel's valence edge is 0.13 eV above the median of 3 series of measurements (whose values span 0.8 eV), and the barrier for holes is within 0.1 eV of the median of 2 series of measurements (whose values span 0.8 eV). Nitrogen moves the valence edge, and this design may miss by another amount.", "quench_ps": 13.8, "barriers_ev": {"electrons": 2.1, "holes": 0.893}, "r2scan_gap_at_one_k_point_ev": 2.039, "largest_force_left_ev_angstrom": 0.036, "structure_from_learned_potential": {"lattice_angstrom": [[9.567, 5.524, 0.0], [-9.567, 5.524, 0.0], [0.0, 0.0, 45.842]], "sites_fractional": [["Ga", 0.0026, 0.4998, 0.6117], ["Ga", 0.1684, 0.8284, 0.6151], ["Ga", 0.0019, 0.9967, 0.6102], ["Ga", 0.1601, 0.3303, 0.6115], ["Ga", 0.3345, 0.6682, 0.609], ["Ga", 0.3307, 0.1668, 0.6126], ["Ga", 0.4981, 0.5, 0.6122], ["Ga", 0.6674, 0.8307, 0.6107], ["Ga", 0.5069, 0.0039, 0.6108], ["Ga", 0.6593, 0.326, 0.6125], ["Ga", 0.8289, 0.671, 0.6136], ["Ga", 0.8359, 0.165, 0.6103], ["N", 0.1661, 0.6657, 0.5972], ["N", 0.334, 0.9992, 0.6003], ["N", 0.1671, 0.1675, 0.5974], ["N", 0.3296, 0.4967, 0.5985], ["N", 0.5026, 0.8347, 0.5968], ["N", 0.4974, 0.3329, 0.5985], ["N", 0.663, 0.6636, 0.5971], ["N", 0.8337, 0.9969, 0.5978], ["N", 0.6707, 0.1684, 0.5967], ["N", 0.8303, 0.4983, 0.6011], ["N", 0.0034, 0.8299, 0.5982], ["N", 0.9986, 0.3336, 0.5969], ["Ga", 0.1661, 0.6671, 0.5551], ["Ga", 0.3326, 0.9993, 0.5563], ["Ga", 0.1671, 0.167, 0.5551], ["Ga", 0.3329, 0.4991, 0.5554], ["Ga", 0.5008, 0.8338, 0.5547], ["Ga", 0.4996, 0.3333, 0.5556], ["Ga", 0.6665, 0.6661, 0.5551], ["Ga", 0.8333, 0.9995, 0.555], ["Ga", 0.6673, 0.1672, 0.5548], ["Ga", 0.8328, 0.4999, 0.5566], ["Ga", 0.0007, 0.8322, 0.5558], ["Ga", 0.0001, 0.3338, 0.5548], ["N", 0.0, 0.5, 0.5414], ["N", 0.1667, 0.8333, 0.5414], ["N", 0.0, 0.0, 0.5414], ["N", 0.1667, 0.3333, 0.5414], ["N", 0.3333, 0.6667, 0.5414], ["N", 0.3333, 0.1667, 0.5414], ["N", 0.5, 0.5, 0.5414], ["N", 0.6667, 0.8333, 0.5414], ["N", 0.5, 0.0, 0.5414], ["N", 0.6667, 0.3333, 0.5414], ["N", 0.8333, 0.6667, 0.5414], ["N", 0.8333, 0.1667, 0.5414], ["Ga", 0.0, 0.5, 0.4987], ["Ga", 0.1667, 0.8333, 0.4987], ["Ga", 0.0, 0.0, 0.4987], ["Ga", 0.1667, 0.3333, 0.4987], ["Ga", 0.3333, 0.6667, 0.4987], ["Ga", 0.3333, 0.1667, 0.4987], ["Ga", 0.5, 0.5, 0.4987], ["Ga", 0.6667, 0.8333, 0.4987], ["Ga", 0.5, 0.0, 0.4987], ["Ga", 0.6667, 0.3333, 0.4987], ["Ga", 0.8333, 0.6667, 0.4987], ["Ga", 0.8333, 0.1667, 0.4987], ["N", 0.1667, 0.6667, 0.4848], ["N", 0.3333, 1.0, 0.4848], ["N", 0.1667, 0.1667, 0.4848], ["N", 0.3333, 0.5, 0.4848], ["N", 0.5, 0.8333, 0.4848], ["N", 0.5, 0.3333, 0.4848], ["N", 0.6667, 0.6667, 0.4848], ["N", 0.8333, 1.0, 0.4848], ["N", 0.6667, 0.1667, 0.4848], ["N", 0.8333, 0.5, 0.4848], ["N", 0.0, 0.8333, 0.4848], ["N", 1.0, 0.3333, 0.4848], ["Ga", 0.1667, 0.6667, 0.4421], ["Ga", 0.3333, 1.0, 0.4421], ["Ga", 0.1667, 0.1667, 0.4421], ["Ga", 0.3333, 0.5, 0.4421], ["Ga", 0.5, 0.8333, 0.4421], ["Ga", 0.5, 0.3333, 0.4421], ["Ga", 0.6667, 0.6667, 0.4421], ["Ga", 0.8333, 1.0, 0.4421], ["Ga", 0.6667, 0.1667, 0.4421], ["Ga", 0.8333, 0.5, 0.4421], ["Ga", 0.0, 0.8333, 0.4421], ["Ga", 1.0, 0.3333, 0.4421], ["N", 0.0, 0.5, 0.4281], ["N", 0.1667, 0.8333, 0.4281], ["N", 0.0, 0.0, 0.4281], ["N", 0.1667, 0.3333, 0.4281], ["N", 0.3333, 0.6667, 0.4281], ["N", 0.3333, 0.1667, 0.4281], ["N", 0.5, 0.5, 0.4281], ["N", 0.6667, 0.8333, 0.4281], ["N", 0.5, 0.0, 0.4281], ["N", 0.6667, 0.3333, 0.4281], ["N", 0.8333, 0.6667, 0.4281], ["N", 0.8333, 0.1667, 0.4281], ["Ga", 0.0, 0.5, 0.3854], ["Ga", 0.1667, 0.8333, 0.3854], ["Ga", 0.0, 0.0, 0.3854], ["Ga", 0.1667, 0.3333, 0.3854], ["Ga", 0.3333, 0.6667, 0.3854], ["Ga", 0.3333, 0.1667, 0.3854], ["Ga", 0.5, 0.5, 0.3854], ["Ga", 0.6667, 0.8333, 0.3854], ["Ga", 0.5, 0.0, 0.3854], ["Ga", 0.6667, 0.3333, 0.3854], ["Ga", 0.8333, 0.6667, 0.3854], ["Ga", 0.8333, 0.1667, 0.3854], ["N", 0.1667, 0.6667, 0.3715], ["N", 0.3333, 1.0, 0.3715], ["N", 0.1667, 0.1667, 0.3715], ["N", 0.3333, 0.5, 0.3715], ["N", 0.5, 0.8333, 0.3715], ["N", 0.5, 0.3333, 0.3715], ["N", 0.6667, 0.6667, 0.3715], ["N", 0.8333, 1.0, 0.3715], ["N", 0.6667, 0.1667, 0.3715], ["N", 0.8333, 0.5, 0.3715], ["N", 0.0, 0.8333, 0.3715], ["N", 1.0, 0.3333, 0.3715], ["H", 0.3333, 1.0, 0.3492], ["H", 0.1667, 0.1667, 0.3492], ["H", 0.3333, 0.5, 0.3492], ["H", 0.5, 0.8333, 0.3492], ["H", 0.6667, 0.6667, 0.3492], ["H", 0.6667, 0.1667, 0.3492], ["H", 0.8333, 0.5, 0.3492], ["H", 0.0, 0.8333, 0.3492], ["H", 1.0, 0.3333, 0.3492], ["Ga", 0.9988, 0.5091, 0.0018], ["Ga", 0.1695, 0.8374, 0.999], ["Ga", 0.0007, 0.9977, 0.9954], ["Ga", 0.1756, 0.3358, 0.0005], ["Ga", 0.3309, 0.6645, 0.001], ["Ga", 0.3404, 0.1682, 0.9992], ["Ga", 0.5028, 0.5003, 0.0007], ["Ga", 0.6624, 0.832, 0.9996], ["Ga", 0.5069, 0.0054, 0.9998], ["Ga", 0.6697, 0.336, 0.9999], ["Ga", 0.8299, 0.6718, 0.0018], ["Ga", 0.8391, 0.1723, 0.9995], ["N", 0.1667, 0.671, 0.0143], ["N", 0.3378, 0.0015, 0.0139], ["N", 0.1677, 0.1634, 0.0119], ["N", 0.3374, 0.5008, 0.015], ["N", 0.4988, 0.8356, 0.014], ["N", 0.5035, 0.3346, 0.0145], ["N", 0.6641, 0.6689, 0.0152], ["N", 0.8351, 0.0013, 0.0115], ["N", 0.6729, 0.1715, 0.0138], ["N", 0.8318, 0.504, 0.0147], ["N", 0.0015, 0.836, 0.0132], ["N", 0.0068, 0.3408, 0.0129], ["Ga", 0.1671, 0.668, 0.0568], ["Ga", 0.3341, 0.0002, 0.0563], ["Ga", 0.1666, 0.1652, 0.0556], ["Ga", 0.3342, 0.5001, 0.0571], ["Ga", 0.5001, 0.8339, 0.0565], ["Ga", 0.5004, 0.3333, 0.0567], ["Ga", 0.6659, 0.6668, 0.0572], ["Ga", 0.8341, 0.9999, 0.0554], ["Ga", 0.6673, 0.1673, 0.0565], ["Ga", 0.8326, 0.5002, 0.0571], ["Ga", 0.0009, 0.8345, 0.056], ["Ga", 0.0011, 0.3344, 0.0563], ["N", 0.0, 0.5, 0.0706], ["N", 0.1667, 0.8333, 0.0706], ["N", 0.0, 0.0, 0.0706], ["N", 0.1667, 0.3333, 0.0706], ["N", 0.3333, 0.6667, 0.0706], ["N", 0.3333, 0.1667, 0.0706], ["N", 0.5, 0.5, 0.0706], ["N", 0.6667, 0.8333, 0.0706], ["N", 0.5, 0.0, 0.0706], ["N", 0.6667, 0.3333, 0.0706], ["N", 0.8333, 0.6667, 0.0706], ["N", 0.8333, 0.1667, 0.0706], ["Ga", 0.0, 0.5, 0.1133], ["Ga", 0.1667, 0.8333, 0.1133], ["Ga", 0.0, 0.0, 0.1133], ["Ga", 0.1667, 0.3333, 0.1133], ["Ga", 0.3333, 0.6667, 0.1133], ["Ga", 0.3333, 0.1667, 0.1133], ["Ga", 0.5, 0.5, 0.1133], ["Ga", 0.6667, 0.8333, 0.1133], ["Ga", 0.5, 0.0, 0.1133], ["Ga", 0.6667, 0.3333, 0.1133], ["Ga", 0.8333, 0.6667, 0.1133], ["Ga", 0.8333, 0.1667, 0.1133], ["N", 0.1667, 0.6667, 0.1273], ["N", 0.3333, 1.0, 0.1273], ["N", 0.1667, 0.1667, 0.1273], ["N", 0.3333, 0.5, 0.1273], ["N", 0.5, 0.8333, 0.1273], ["N", 0.5, 0.3333, 0.1273], ["N", 0.6667, 0.6667, 0.1273], ["N", 0.8333, 1.0, 0.1273], ["N", 0.6667, 0.1667, 0.1273], ["N", 0.8333, 0.5, 0.1273], ["N", 0.0, 0.8333, 0.1273], ["N", 1.0, 0.3333, 0.1273], ["Ga", 0.1667, 0.6667, 0.17], ["Ga", 0.3333, 1.0, 0.17], ["Ga", 0.1667, 0.1667, 0.17], ["Ga", 0.3333, 0.5, 0.17], ["Ga", 0.5, 0.8333, 0.17], ["Ga", 0.5, 0.3333, 0.17], ["Ga", 0.6667, 0.6667, 0.17], ["Ga", 0.8333, 1.0, 0.17], ["Ga", 0.6667, 0.1667, 0.17], ["Ga", 0.8333, 0.5, 0.17], ["Ga", 0.0, 0.8333, 0.17], ["Ga", 1.0, 0.3333, 0.17], ["N", 0.0, 0.5, 0.1839], ["N", 0.1667, 0.8333, 0.1839], ["N", 0.0, 0.0, 0.1839], ["N", 0.1667, 0.3333, 0.1839], ["N", 0.3333, 0.6667, 0.1839], ["N", 0.3333, 0.1667, 0.1839], ["N", 0.5, 0.5, 0.1839], ["N", 0.6667, 0.8333, 0.1839], ["N", 0.5, 0.0, 0.1839], ["N", 0.6667, 0.3333, 0.1839], ["N", 0.8333, 0.6667, 0.1839], ["N", 0.8333, 0.1667, 0.1839], ["Ga", 0.0, 0.5, 0.2266], ["Ga", 0.1667, 0.8333, 0.2266], ["Ga", 0.0, 0.0, 0.2266], ["Ga", 0.1667, 0.3333, 0.2266], ["Ga", 0.3333, 0.6667, 0.2266], ["Ga", 0.3333, 0.1667, 0.2266], ["Ga", 0.5, 0.5, 0.2266], ["Ga", 0.6667, 0.8333, 0.2266], ["Ga", 0.5, 0.0, 0.2266], ["Ga", 0.6667, 0.3333, 0.2266], ["Ga", 0.8333, 0.6667, 0.2266], ["Ga", 0.8333, 0.1667, 0.2266], ["N", 0.1667, 0.6667, 0.2406], ["N", 0.3333, 1.0, 0.2406], ["N", 0.1667, 0.1667, 0.2406], ["N", 0.3333, 0.5, 0.2406], ["N", 0.5, 0.8333, 0.2406], ["N", 0.5, 0.3333, 0.2406], ["N", 0.6667, 0.6667, 0.2406], ["N", 0.8333, 1.0, 0.2406], ["N", 0.6667, 0.1667, 0.2406], ["N", 0.8333, 0.5, 0.2406], ["N", 0.0, 0.8333, 0.2406], ["N", 1.0, 0.3333, 0.2406], ["H", 0.3333, 1.0, 0.2628], ["H", 0.1667, 0.1667, 0.2628], ["H", 0.3333, 0.5, 0.2628], ["H", 0.5, 0.8333, 0.2628], ["H", 0.6667, 0.6667, 0.2628], ["H", 0.6667, 0.1667, 0.2628], ["H", 0.8333, 0.5, 0.2628], ["H", 0.0, 0.8333, 0.2628], ["H", 1.0, 0.3333, 0.2628], ["Al", 0.4621, 0.7536, 0.9415], ["Al", 0.9949, 0.7383, 0.793], ["O", 0.4793, 0.6256, 0.9203], ["O", 0.8264, 0.8826, 0.8226], ["Zr", 0.8283, 0.0036, 0.7875], ["Zr", 0.9925, 0.8846, 0.9193], ["Al", 0.71, 0.4451, 0.8354], ["Al", 0.3446, 0.4541, 0.9347], ["O", 0.5698, 0.6426, 0.8175], ["Al", 0.4824, 0.7126, 0.8367], ["Al", 0.8261, 0.2448, 0.7268], ["O", 0.7264, 0.0133, 0.9127], ["Al", 0.3571, 0.8065, 0.777], ["Al", 0.757, 0.4262, 0.7037], ["Zr", 0.3508, 0.2235, 0.878], ["O", 0.2358, 0.4032, 0.8091], ["O", 0.7329, 0.1755, 0.8655], ["O", 0.0368, 0.0788, 0.6988], ["O", 0.4263, 0.7553, 0.8049], ["O", 0.5245, 0.1833, 0.9135], ["O", 0.7089, 0.0669, 0.8103], ["Al", 0.6899, 0.1659, 0.6678], ["Al", 0.4967, 0.2056, 0.8152], ["Al", 0.9831, 0.3337, 0.6714], ["Al", 0.186, 0.3704, 0.7232], ["O", 0.3953, 0.0559, 0.6944], ["O", 0.811, 0.1615, 0.7607], ["O", 0.6477, 0.8129, 0.6519], ["Al", 0.6456, 0.655, 0.9389], ["O", 0.4666, 0.0446, 0.8312], ["Al", 0.78, 0.2382, 0.7932], ["O", 0.3407, 0.1364, 0.7922], ["Al", 0.929, 0.9133, 0.6808], ["N", 0.2042, 0.8249, 0.7884], ["O", 0.1897, 0.3514, 0.9601], ["N", 0.1589, 0.7873, 0.6562], ["O", 0.1883, 0.8667, 0.9593], ["O", 0.2668, 0.3259, 0.865], ["Al", 0.6213, 0.0346, 0.8443], ["O", 0.5036, 0.4816, 0.9598], ["Al", 0.2869, 0.9937, 0.7671], ["O", 0.8195, 0.3316, 0.6847], ["O", 0.0485, 0.3699, 0.8586], ["O", 0.9999, 0.3029, 0.7106], ["O", 0.0198, 0.131, 0.8162], ["Al", 0.6603, 0.6808, 0.6741], ["Al", 0.7455, 0.9012, 0.8883], ["O", 0.2063, 0.0656, 0.8502], ["O", 0.4614, 0.845, 0.6996], ["Zr", 0.505, 0.6264, 0.7739], ["O", 0.9372, 0.6704, 0.9127], ["Al", 0.5256, 0.3294, 0.9379], ["N", 0.5816, 0.8647, 0.8624], ["Zr", 0.2455, 0.9154, 0.8338], ["O", 0.3532, 0.6981, 0.6493], ["Al", 0.4659, 0.2312, 0.6766], ["O", 0.346, 0.6195, 0.8631], ["O", 0.9316, 0.9623, 0.8775], ["Zr", 0.6964, 0.1539, 0.9282], ["O", 0.1396, 0.2275, 0.7502], ["O", 0.782, 0.8061, 0.7033], ["O", 0.5004, 0.4241, 0.7835], ["O", 0.6828, 0.8251, 0.7675], ["O", 0.863, 0.2136, 0.9594], ["Al", 0.1948, 0.6394, 0.6715], ["O", 0.4995, 0.5141, 0.6524], ["O", 0.7802, 0.3784, 0.7396], ["O", 0.0241, 0.0154, 0.6497], ["N", 0.2421, 0.5339, 0.6963], ["Al", 0.8797, 0.3353, 0.8714], ["O", 0.5179, 0.3129, 0.8464], ["N", 0.9188, 0.7057, 0.7556], ["O", 0.0391, 0.8499, 0.6961], ["Al", 0.0622, 0.3111, 0.8223], ["Zr", 0.3462, 0.9982, 0.935], ["O", 0.2787, 0.3142, 0.6962], ["Zr", 0.7143, 0.4846, 0.77], ["O", 0.2744, 0.8185, 0.8648], ["Al", 0.5107, 0.8373, 0.6636], ["O", 0.3875, 0.3342, 0.9159], ["Al", 0.0801, 0.0644, 0.7347], ["N", 0.8126, 0.5975, 0.8074], ["Al", 0.793, 0.5751, 0.8882], ["Al", 0.3995, 0.7863, 0.8811], ["O", 0.9288, 0.9589, 0.7539], ["Al", 0.0235, 0.7182, 0.7252], ["Al", 0.3712, 0.4837, 0.68], ["O", 0.7645, 0.7794, 0.9115], ["O", 0.6184, 0.7856, 0.9608], ["Al", 0.1576, 0.1803, 0.67], ["O", 0.9464, 0.3463, 0.8052], ["O", 0.5954, 0.2454, 0.65], ["O", 0.5116, 0.6327, 0.6982], ["O", 0.6666, 0.1103, 0.707], ["O", 0.5582, 0.0014, 0.6498], ["O", 0.8888, 0.3375, 0.9105], ["O", 0.2088, 0.0158, 0.9076], ["Al", 0.2236, 0.9043, 0.691], ["O", 0.5827, 0.3708, 0.698], ["O", 0.9118, 0.5883, 0.6993], ["Al", 0.2203, 0.4488, 0.8741], ["O", 0.1978, 0.4513, 0.9119], ["O", 0.2022, 0.0094, 0.7372], ["O", 0.6776, 0.4931, 0.9181], ["O", 0.4072, 0.843, 0.917], ["O", 0.0434, 0.5011, 0.6523], ["O", 0.3138, 0.1823, 0.6538], ["Al", 0.0087, 0.9912, 0.8408], ["Al", 0.4938, 0.9999, 0.7181], ["N", 0.6703, 0.3146, 0.801], ["O", 0.9915, 0.9744, 0.9551], ["Zr", 0.2914, 0.3084, 0.782], ["O", 0.0352, 0.8526, 0.824], ["O", 0.3146, 0.6411, 0.9618], ["O", 0.3915, 0.1759, 0.9604], ["O", 0.9775, 0.5211, 0.9599], ["O", 0.7976, 0.6599, 0.9617], ["O", 0.6483, 0.6048, 0.7477], ["O", 0.5359, 0.0208, 0.9591], ["O", 0.8442, 0.1825, 0.6505], ["O", 0.1266, 0.3082, 0.6521], ["O", 0.8251, 0.4589, 0.8648], ["Zr", 0.0379, 0.3901, 0.9419], ["Al", 0.7951, 0.781, 0.7431], ["O", 0.7149, 0.6064, 0.8589], ["Al", 0.8301, 0.5359, 0.9438], ["N", 0.8237, 0.7045, 0.6539], ["Al", 0.7466, 0.7008, 0.8266], ["Al", 0.3908, 0.6752, 0.7155], ["O", 0.1922, 0.7556, 0.7128], ["O", 0.3312, 0.4651, 0.7503], ["Al", 0.9716, 0.7017, 0.669], ["O", 0.4313, 0.9746, 0.7546], ["O", 0.6884, 0.3571, 0.9589], ["O", 0.4003, 0.7175, 0.7515]]}, "structure_after_r2scan": {"lattice_angstrom": [[9.567, 5.524, 0.0], [-9.567, 5.524, 0.0], [0.0, 0.0, 45.842]], "sites_fractional": [["Ga", 0.9992, 0.4973, 0.6105], ["Ga", 0.1667, 0.8261, 0.6154], ["Ga", 0.0007, 0.9965, 0.6113], ["Ga", 0.1569, 0.3287, 0.6118], ["Ga", 0.3356, 0.6682, 0.6082], ["Ga", 0.3291, 0.1674, 0.6134], ["Ga", 0.4964, 0.5, 0.613], ["Ga", 0.6667, 0.831, 0.6111], ["Ga", 0.5045, 0.0027, 0.6113], ["Ga", 0.6557, 0.3246, 0.6127], ["Ga", 0.8267, 0.669, 0.6144], ["Ga", 0.8329, 0.1632, 0.6104], ["N", 0.1656, 0.6651, 0.5972], ["N", 0.3319, 0.9987, 0.6008], ["N", 0.1651, 0.1664, 0.5978], ["N", 0.3278, 0.4952, 0.5985], ["N", 0.5028, 0.8356, 0.5966], ["N", 0.495, 0.3331, 0.5986], ["N", 0.6617, 0.6634, 0.5976], ["N", 0.8333, 0.9965, 0.598], ["N", 0.6679, 0.1672, 0.5969], ["N", 0.8275, 0.4969, 0.6008], ["N", 0.002, 0.8292, 0.5989], ["N", 0.9957, 0.331, 0.5965], ["Ga", 0.1662, 0.6673, 0.555], ["Ga", 0.3324, 0.9994, 0.5566], ["Ga", 0.1668, 0.1668, 0.5555], ["Ga", 0.3327, 0.4985, 0.5555], ["Ga", 0.5013, 0.8344, 0.5546], ["Ga", 0.4992, 0.3335, 0.5559], ["Ga", 0.6663, 0.666, 0.5554], ["Ga", 0.8335, 0.9994, 0.5553], ["Ga", 0.667, 0.1671, 0.555], ["Ga", 0.8319, 0.4997, 0.5566], ["Ga", 0.0006, 0.8323, 0.5563], ["Ga", 0.9998, 0.3331, 0.5547], ["N", 0.0, 0.5, 0.5414], ["N", 0.1667, 0.8333, 0.5414], ["N", 0.0, 0.0, 0.5414], ["N", 0.1667, 0.3333, 0.5414], ["N", 0.3333, 0.6667, 0.5414], ["N", 0.3333, 0.1667, 0.5414], ["N", 0.5, 0.5, 0.5414], ["N", 0.6667, 0.8333, 0.5414], ["N", 0.5, 0.0, 0.5414], ["N", 0.6667, 0.3333, 0.5414], ["N", 0.8333, 0.6667, 0.5414], ["N", 0.8333, 0.1667, 0.5414], ["Ga", 0.0, 0.5, 0.4987], ["Ga", 0.1667, 0.8333, 0.4987], ["Ga", 0.0, 0.0, 0.4987], ["Ga", 0.1667, 0.3333, 0.4987], ["Ga", 0.3333, 0.6667, 0.4987], ["Ga", 0.3333, 0.1667, 0.4987], ["Ga", 0.5, 0.5, 0.4987], ["Ga", 0.6667, 0.8333, 0.4987], ["Ga", 0.5, 0.0, 0.4987], ["Ga", 0.6667, 0.3333, 0.4987], ["Ga", 0.8333, 0.6667, 0.4987], ["Ga", 0.8333, 0.1667, 0.4987], ["N", 0.1667, 0.6667, 0.4848], ["N", 0.3333, 1.0, 0.4848], ["N", 0.1667, 0.1667, 0.4848], ["N", 0.3333, 0.5, 0.4848], ["N", 0.5, 0.8333, 0.4848], ["N", 0.5, 0.3333, 0.4848], ["N", 0.6667, 0.6667, 0.4848], ["N", 0.8333, 1.0, 0.4848], ["N", 0.6667, 0.1667, 0.4848], ["N", 0.8333, 0.5, 0.4848], ["N", 0.0, 0.8333, 0.4848], ["N", 1.0, 0.3333, 0.4848], ["Ga", 0.1667, 0.6667, 0.4421], ["Ga", 0.3333, 1.0, 0.4421], ["Ga", 0.1667, 0.1667, 0.4421], ["Ga", 0.3333, 0.5, 0.4421], ["Ga", 0.5, 0.8333, 0.4421], ["Ga", 0.5, 0.3333, 0.4421], ["Ga", 0.6667, 0.6667, 0.4421], ["Ga", 0.8333, 1.0, 0.4421], ["Ga", 0.6667, 0.1667, 0.4421], ["Ga", 0.8333, 0.5, 0.4421], ["Ga", 0.0, 0.8333, 0.4421], ["Ga", 1.0, 0.3333, 0.4421], ["N", 0.0, 0.5, 0.4281], ["N", 0.1667, 0.8333, 0.4281], ["N", 0.0, 0.0, 0.4281], ["N", 0.1667, 0.3333, 0.4281], ["N", 0.3333, 0.6667, 0.4281], ["N", 0.3333, 0.1667, 0.4281], ["N", 0.5, 0.5, 0.4281], ["N", 0.6667, 0.8333, 0.4281], ["N", 0.5, 0.0, 0.4281], ["N", 0.6667, 0.3333, 0.4281], ["N", 0.8333, 0.6667, 0.4281], ["N", 0.8333, 0.1667, 0.4281], ["Ga", 0.0, 0.5, 0.3854], ["Ga", 0.1667, 0.8333, 0.3854], ["Ga", 0.0, 0.0, 0.3854], ["Ga", 0.1667, 0.3333, 0.3854], ["Ga", 0.3333, 0.6667, 0.3854], ["Ga", 0.3333, 0.1667, 0.3854], ["Ga", 0.5, 0.5, 0.3854], ["Ga", 0.6667, 0.8333, 0.3854], ["Ga", 0.5, 0.0, 0.3854], ["Ga", 0.6667, 0.3333, 0.3854], ["Ga", 0.8333, 0.6667, 0.3854], ["Ga", 0.8333, 0.1667, 0.3854], ["N", 0.1667, 0.6667, 0.3715], ["N", 0.3333, 1.0, 0.3715], ["N", 0.1667, 0.1667, 0.3715], ["N", 0.3333, 0.5, 0.3715], ["N", 0.5, 0.8333, 0.3715], ["N", 0.5, 0.3333, 0.3715], ["N", 0.6667, 0.6667, 0.3715], ["N", 0.8333, 1.0, 0.3715], ["N", 0.6667, 0.1667, 0.3715], ["N", 0.8333, 0.5, 0.3715], ["N", 0.0, 0.8333, 0.3715], ["N", 1.0, 0.3333, 0.3715], ["H", 0.3333, 1.0, 0.3492], ["H", 0.1667, 0.1667, 0.3492], ["H", 0.3333, 0.5, 0.3492], ["H", 0.5, 0.8333, 0.3492], ["H", 0.6667, 0.6667, 0.3492], ["H", 0.6667, 0.1667, 0.3492], ["H", 0.8333, 0.5, 0.3492], ["H", 0.0, 0.8333, 0.3492], ["H", 1.0, 0.3333, 0.3492], ["Ga", 0.9985, 0.509, 0.0021], ["Ga", 0.1701, 0.8372, 0.9996], ["Ga", 1.0, 0.9968, 0.9959], ["Ga", 0.1753, 0.3354, 0.0008], ["Ga", 0.3312, 0.6647, 0.0012], ["Ga", 0.3403, 0.1675, 0.9994], ["Ga", 0.5025, 0.4998, 0.0009], ["Ga", 0.6618, 0.8311, 0.9996], ["Ga", 0.5069, 0.0053, 0.9993], ["Ga", 0.6693, 0.3354, 1.0], ["Ga", 0.8296, 0.671, 0.0018], ["Ga", 0.8381, 0.1716, 0.9991], ["N", 0.1668, 0.6703, 0.0146], ["N", 0.3386, 0.0016, 0.0142], ["N", 0.1676, 0.163, 0.0121], ["N", 0.3376, 0.5007, 0.0151], ["N", 0.499, 0.8358, 0.0141], ["N", 0.5035, 0.3345, 0.0146], ["N", 0.6642, 0.6686, 0.0153], ["N", 0.8345, 0.0009, 0.0115], ["N", 0.6728, 0.1712, 0.0138], ["N", 0.8314, 0.5035, 0.0149], ["N", 0.0013, 0.8352, 0.0134], ["N", 0.0062, 0.3402, 0.013], ["Ga", 0.167, 0.6679, 0.0568], ["Ga", 0.3345, 0.0002, 0.0563], ["Ga", 0.1666, 0.1651, 0.0556], ["Ga", 0.3343, 0.5002, 0.057], ["Ga", 0.5001, 0.8341, 0.0564], ["Ga", 0.5004, 0.3334, 0.0567], ["Ga", 0.6658, 0.6668, 0.0571], ["Ga", 0.8338, 0.9998, 0.0553], ["Ga", 0.6672, 0.1671, 0.0563], ["Ga", 0.8324, 0.5002, 0.0571], ["Ga", 0.0007, 0.8342, 0.056], ["Ga", 0.0009, 0.3342, 0.0563], ["N", 0.0, 0.5, 0.0706], ["N", 0.1667, 0.8333, 0.0706], ["N", 0.0, 0.0, 0.0706], ["N", 0.1667, 0.3333, 0.0706], ["N", 0.3333, 0.6667, 0.0706], ["N", 0.3333, 0.1667, 0.0706], ["N", 0.5, 0.5, 0.0706], ["N", 0.6667, 0.8333, 0.0706], ["N", 0.5, 0.0, 0.0706], ["N", 0.6667, 0.3333, 0.0706], ["N", 0.8333, 0.6667, 0.0706], ["N", 0.8333, 0.1667, 0.0706], ["Ga", 0.0, 0.5, 0.1133], ["Ga", 0.1667, 0.8333, 0.1133], ["Ga", 0.0, 0.0, 0.1133], ["Ga", 0.1667, 0.3333, 0.1133], ["Ga", 0.3333, 0.6667, 0.1133], ["Ga", 0.3333, 0.1667, 0.1133], ["Ga", 0.5, 0.5, 0.1133], ["Ga", 0.6667, 0.8333, 0.1133], ["Ga", 0.5, 0.0, 0.1133], ["Ga", 0.6667, 0.3333, 0.1133], ["Ga", 0.8333, 0.6667, 0.1133], ["Ga", 0.8333, 0.1667, 0.1133], ["N", 0.1667, 0.6667, 0.1273], ["N", 0.3333, 1.0, 0.1273], ["N", 0.1667, 0.1667, 0.1273], ["N", 0.3333, 0.5, 0.1273], ["N", 0.5, 0.8333, 0.1273], ["N", 0.5, 0.3333, 0.1273], ["N", 0.6667, 0.6667, 0.1273], ["N", 0.8333, 1.0, 0.1273], ["N", 0.6667, 0.1667, 0.1273], ["N", 0.8333, 0.5, 0.1273], ["N", 0.0, 0.8333, 0.1273], ["N", 1.0, 0.3333, 0.1273], ["Ga", 0.1667, 0.6667, 0.17], ["Ga", 0.3333, 1.0, 0.17], ["Ga", 0.1667, 0.1667, 0.17], ["Ga", 0.3333, 0.5, 0.17], ["Ga", 0.5, 0.8333, 0.17], ["Ga", 0.5, 0.3333, 0.17], ["Ga", 0.6667, 0.6667, 0.17], ["Ga", 0.8333, 1.0, 0.17], ["Ga", 0.6667, 0.1667, 0.17], ["Ga", 0.8333, 0.5, 0.17], ["Ga", 0.0, 0.8333, 0.17], ["Ga", 1.0, 0.3333, 0.17], ["N", 0.0, 0.5, 0.1839], ["N", 0.1667, 0.8333, 0.1839], ["N", 0.0, 0.0, 0.1839], ["N", 0.1667, 0.3333, 0.1839], ["N", 0.3333, 0.6667, 0.1839], ["N", 0.3333, 0.1667, 0.1839], ["N", 0.5, 0.5, 0.1839], ["N", 0.6667, 0.8333, 0.1839], ["N", 0.5, 0.0, 0.1839], ["N", 0.6667, 0.3333, 0.1839], ["N", 0.8333, 0.6667, 0.1839], ["N", 0.8333, 0.1667, 0.1839], ["Ga", 0.0, 0.5, 0.2266], ["Ga", 0.1667, 0.8333, 0.2266], ["Ga", 0.0, 0.0, 0.2266], ["Ga", 0.1667, 0.3333, 0.2266], ["Ga", 0.3333, 0.6667, 0.2266], ["Ga", 0.3333, 0.1667, 0.2266], ["Ga", 0.5, 0.5, 0.2266], ["Ga", 0.6667, 0.8333, 0.2266], ["Ga", 0.5, 0.0, 0.2266], ["Ga", 0.6667, 0.3333, 0.2266], ["Ga", 0.8333, 0.6667, 0.2266], ["Ga", 0.8333, 0.1667, 0.2266], ["N", 0.1667, 0.6667, 0.2406], ["N", 0.3333, 1.0, 0.2406], ["N", 0.1667, 0.1667, 0.2406], ["N", 0.3333, 0.5, 0.2406], ["N", 0.5, 0.8333, 0.2406], ["N", 0.5, 0.3333, 0.2406], ["N", 0.6667, 0.6667, 0.2406], ["N", 0.8333, 1.0, 0.2406], ["N", 0.6667, 0.1667, 0.2406], ["N", 0.8333, 0.5, 0.2406], ["N", 0.0, 0.8333, 0.2406], ["N", 1.0, 0.3333, 0.2406], ["H", 0.3333, 1.0, 0.2628], ["H", 0.1667, 0.1667, 0.2628], ["H", 0.3333, 0.5, 0.2628], ["H", 0.5, 0.8333, 0.2628], ["H", 0.6667, 0.6667, 0.2628], ["H", 0.6667, 0.1667, 0.2628], ["H", 0.8333, 0.5, 0.2628], ["H", 0.0, 0.8333, 0.2628], ["H", 1.0, 0.3333, 0.2628], ["Al", 0.461, 0.7519, 0.9414], ["Al", 0.9914, 0.7447, 0.794], ["O", 0.4763, 0.6219, 0.9205], ["O", 0.817, 0.879, 0.8244], ["Zr", 0.8208, 0.002, 0.79], ["Zr", 0.9893, 0.8821, 0.9198], ["Al", 0.7122, 0.4501, 0.8359], ["Al", 0.3419, 0.4516, 0.9349], ["O", 0.5593, 0.6368, 0.8182], ["Al", 0.476, 0.713, 0.8368], ["Al", 0.8187, 0.2434, 0.7286], ["O", 0.7196, 0.002, 0.9146], ["Al", 0.3533, 0.8123, 0.7773], ["Al", 0.7575, 0.4316, 0.7029], ["Zr", 0.3503, 0.2266, 0.8784], ["O", 0.2362, 0.3837, 0.8071], ["O", 0.7306, 0.1726, 0.8702], ["O", 0.0362, 0.0856, 0.7002], ["O", 0.4197, 0.7576, 0.8054], ["O", 0.5211, 0.1805, 0.9139], ["O", 0.7124, 0.0754, 0.8134], ["Al", 0.6809, 0.1668, 0.6673], ["Al", 0.5025, 0.2089, 0.8181], ["Al", 0.9685, 0.3303, 0.6703], ["Al", 0.1762, 0.3824, 0.723], ["O", 0.3862, 0.0621, 0.6957], ["O", 0.7961, 0.1563, 0.7618], ["O", 0.6502, 0.8169, 0.6521], ["Al", 0.642, 0.6496, 0.9392], ["O", 0.47, 0.0493, 0.8351], ["Al", 0.7811, 0.2419, 0.7944], ["O", 0.3456, 0.138, 0.7976], ["Al", 0.9325, 0.9206, 0.6828], ["N", 0.2019, 0.8332, 0.7891], ["O", 0.1888, 0.3514, 0.9605], ["N", 0.1581, 0.7802, 0.6573], ["O", 0.1913, 0.8646, 0.9602], ["O", 0.2695, 0.3318, 0.8655], ["Al", 0.6212, 0.0364, 0.8471], ["O", 0.5016, 0.4789, 0.9602], ["Al", 0.2882, 0.0073, 0.7697], ["O", 0.8092, 0.3411, 0.6798], ["O", 0.046, 0.3672, 0.858], ["O", 0.9854, 0.3074, 0.7093], ["O", 0.0085, 0.1245, 0.8179], ["Al", 0.6614, 0.6853, 0.6746], ["Al", 0.7393, 0.8943, 0.8892], ["O", 0.1986, 0.066, 0.8523], ["O", 0.4532, 0.8534, 0.6996], ["Zr", 0.4991, 0.6234, 0.7741], ["O", 0.9348, 0.6667, 0.9133], ["Al", 0.5232, 0.3253, 0.9383], ["N", 0.5765, 0.8621, 0.8634], ["Zr", 0.2451, 0.9245, 0.8346], ["O", 0.3563, 0.6961, 0.6485], ["Al", 0.4611, 0.2367, 0.6769], ["O", 0.3379, 0.6201, 0.8629], ["O", 0.9265, 0.9608, 0.8789], ["Zr", 0.6961, 0.1516, 0.9269], ["O", 0.113, 0.2506, 0.7512], ["O", 0.7828, 0.8087, 0.7039], ["O", 0.4991, 0.423, 0.7819], ["O", 0.6784, 0.8226, 0.7698], ["O", 0.8618, 0.2125, 0.9592], ["Al", 0.1928, 0.6299, 0.6675], ["O", 0.4975, 0.517, 0.6534], ["O", 0.7769, 0.3797, 0.7388], ["O", 0.0223, 0.0161, 0.6509], ["N", 0.237, 0.5434, 0.6967], ["Al", 0.8801, 0.3361, 0.8722], ["O", 0.5227, 0.3179, 0.8485], ["N", 0.9157, 0.7139, 0.7568], ["O", 0.0451, 0.8582, 0.6967], ["Al", 0.0647, 0.3084, 0.8213], ["Zr", 0.344, 0.9948, 0.9349], ["O", 0.2712, 0.3229, 0.6965], ["Zr", 0.7117, 0.4872, 0.7703], ["O", 0.2683, 0.8213, 0.8651], ["Al", 0.5104, 0.8355, 0.6648], ["O", 0.3831, 0.3299, 0.9168], ["Al", 0.0693, 0.0883, 0.7374], ["N", 0.8081, 0.6004, 0.8077], ["Al", 0.7908, 0.5737, 0.8888], ["Al", 0.3918, 0.7862, 0.8811], ["O", 0.9214, 0.9653, 0.7548], ["Al", 0.024, 0.7261, 0.7273], ["Al", 0.3711, 0.4925, 0.6811], ["O", 0.7603, 0.7724, 0.9119], ["O", 0.6151, 0.7801, 0.9611], ["Al", 0.154, 0.1854, 0.6708], ["O", 0.952, 0.3472, 0.8037], ["O", 0.5801, 0.2384, 0.6493], ["O", 0.5088, 0.6498, 0.6973], ["O", 0.6615, 0.1193, 0.7069], ["O", 0.5514, 0.9979, 0.6504], ["O", 0.8902, 0.3415, 0.9111], ["O", 0.2036, 0.0117, 0.9089], ["Al", 0.2261, 0.8994, 0.6905], ["O", 0.5817, 0.377, 0.6977], ["O", 0.9194, 0.5936, 0.7011], ["Al", 0.2164, 0.4492, 0.8743], ["O", 0.1953, 0.4501, 0.9121], ["O", 0.2192, 0.0862, 0.7483], ["O", 0.6745, 0.4891, 0.9184], ["O", 0.4024, 0.8396, 0.9172], ["O", 0.0401, 0.4956, 0.6503], ["O", 0.3094, 0.1883, 0.6542], ["Al", 0.0027, 0.9894, 0.8424], ["Al", 0.4882, 0.008, 0.719], ["N", 0.6734, 0.3198, 0.8024], ["O", 0.9884, 0.9698, 0.9559], ["Zr", 0.291, 0.2979, 0.7775], ["O", 0.032, 0.8557, 0.8252], ["O", 0.314, 0.6418, 0.9621], ["O", 0.3909, 0.1732, 0.961], ["O", 0.9756, 0.5194, 0.9607], ["O", 0.794, 0.6549, 0.9621], ["O", 0.6457, 0.6084, 0.7474], ["O", 0.536, 0.0198, 0.959], ["O", 0.8338, 0.1755, 0.6506], ["O", 0.1156, 0.3048, 0.6519], ["O", 0.8262, 0.4595, 0.8651], ["Zr", 0.0373, 0.3904, 0.9424], ["Al", 0.7918, 0.7849, 0.7444], ["O", 0.7144, 0.6069, 0.8595], ["Al", 0.8279, 0.5323, 0.944], ["N", 0.821, 0.6986, 0.6549], ["Al", 0.7365, 0.6977, 0.8273], ["Al", 0.3841, 0.685, 0.7162], ["O", 0.2011, 0.7873, 0.7202], ["O", 0.3341, 0.4692, 0.748], ["Al", 0.9715, 0.7041, 0.6706], ["O", 0.4299, 0.9858, 0.7557], ["O", 0.6867, 0.3549, 0.9592], ["O", 0.399, 0.7232, 0.7522]]}, "definitions": "The barrier for holes is the channel's valence edge less the insulator's, and that for electrons is the insulator's conduction edge less the channel's. By our own rule, the glass's valence edge passes over one filled level for every 20 anions, which in oxides usually puts it 0.2 to 0.7 eV under the highest, and with nitrogen can put it further. Its conduction edge passes over up to as many empty levels that are spread over fewer than ten atoms.", "notes_on_the_results": {"known_limit": "Against 12 measured cases on GaN and SiC, ten of this method's conduction edges were within about 0.8 eV, as often high as low. MgO's was about 3 eV too low, and that of an oxide of Al and Ti 1.5 eV too high. So a change in the barrier for electrons between insulators was no better than predicting none. "}, "run_times": ["r²SCAN and HSE06 on the channel's crystal (4 atoms): 11 s on 16 vCPUs (Intel Xeon).", "melt, quench and vibrations of the glass with PET-MAD, 6 runs (116 atoms): 2,374 to 2,609 s each on 4 vCPUs (AMD EPYC).", "r²SCAN relaxation of the glass in the DFT code, 6 runs (116 atoms): 86 to 431 s each on 16 vCPUs (AMD EPYC, Intel Xeon).", "levels of the glass in the DFT code, once with HSE06 and twice with dielectric-dependent PBE0, 6 runs (116 atoms): 149 to 804 s each on 16 vCPUs (AMD EPYC, Intel Xeon).", "melt and quench of the insulator on the channel with PET-MAD, 10 runs (303 atoms): 665 to 1,702 s each on 16 vCPUs (AMD EPYC, Intel Xeon).", "r²SCAN relaxation of the stack in the DFT code, 10 runs (393 atoms): 339 to 525 s each on 16 vCPUs (AMD EPYC, Intel Xeon)."]}